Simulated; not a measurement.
{"formula": "LaRhSn5", "space_group": "P4/mmm", "property": "orbital make-up of the electronic states", "method": {"name": "r²SCAN, with Löwdin's projections of the states", "program": "our DFT code", "known_error": "In our tests on 61 crystals, our DFT code and VASP agreed within 0.05 eV on a centre and 1 point on a share nine times in ten, but another choice of orbitals often changes a share by 10 to 60% of itself, and typically moves a centre by 0.1 eV, or by 0.3 for an early metal's d and 0.7 for a metal's p."}, "notes": ["Our DFT code projects the states on free atoms' orbitals, made orthogonal by Löwdin's method, and our own script averages over energy, so counts and shares are approximate.", "A shell's centre is the mean energy of the middle 80% of its filled states, over all its element's atoms, and its marks are the means around their 10% and 90% points. Its count includes its share of the bonds, so a formally empty shell has one too.", "Energies are from the Fermi level, and states are counted down to −12 eV, or −17 for La 5d, Sn 5s and Sn 5p. A shell may have gaps between its marks, so its centre is a mean and needn't be a level. Weight in a distant band can pull a mark far out, and the centre too.", "Densities of states are of both spins, and are converged to about 5%, except beside narrow peaks and in dips. Those at the Fermi level are averaged over about 0.1 eV, so beside a steep edge they take in its tail.", "The rest of the states lies in shells that aren't named, such as most elements' outer s, or in no orbital, as between the atoms. Most metals' empty p shells aren't projected on, so their neighbours' counts and shares take in part of that weight.", "The d shell of La is wide enough to take in part of the neighbours' states, so its weight in the filled states and at the Fermi level can be too high.", "The f shell of La is empty in the free atom, so its count is mixed in from other states, and its weight in the filled states and at the Fermi level depends much on the projection.", "These states are calculated without spin–orbit coupling, which would split Sn 5p.", "The remaining notes are on the crystal's structure and ground state.", "r²SCAN puts grey tin, the reference for Sn, about 0.1 eV per atom too far below white tin, the metal (against the real difference in Mehl et al., arXiv:2010.07168). So a metal's formation energy can be about 0.1 eV too high for each Sn atom, as our fit to measured intermetallics also finds, with a wide scatter. That changes its energy above the hull only where elemental Sn is a competing phase."], "values": {"filled_shells": {"La 5d": {"electrons_per_atom": 2.3, "centre_eV": -3.46, "lower_mark_eV": -7.9, "upper_mark_eV": -0.8}, "La 4f": {"electrons_per_atom": 0.3, "centre_eV": -1.4, "lower_mark_eV": -4.3, "upper_mark_eV": -0.2}, "Rh 4d": {"electrons_per_atom": 8.5, "centre_eV": -3.01, "lower_mark_eV": -4.9, "upper_mark_eV": -1.4}, "Sn 5s": {"electrons_per_atom": 1.5, "centre_eV": -7.49, "lower_mark_eV": -9.9, "upper_mark_eV": -2.5}, "Sn 5p": {"electrons_per_atom": 2.4, "centre_eV": -3.37, "lower_mark_eV": -7.8, "upper_mark_eV": -0.8}}, "states_at_the_fermi_level_per_eV_per_atom": 0.55, "mean_states_per_eV_per_atom_in_ranges_from_the_fermi_level": {"−1.5 to 0 eV": 0.45, "−0.3 to 0 eV": 0.43, "0 to 0.3 eV": 0.61, "0 to 1.5 eV": 0.6}, "shares_at_the_fermi_level_percent": {"Sn 5p": 48, "Rh 4d": 17, "La 5d": 14, "Sn 5s": 13, "La 4f": 4, "the rest": 5}, "states_at_the_fermi_level_per_eV_per_atom_of_its_element": {"La 5d": 0.52, "La 4f": 0.17, "Rh 4d": 0.65, "Sn 5s": 0.099, "Sn 5p": 0.37}}, "structure": {"cell": {"a": 4.71, "c": 7.824}, "sites": [["La", "1a", 0, 0, 0], ["Rh", "1b", 0, 0, 0.5], ["Sn", "1c", 0.5, 0.5, 0], ["Sn", "4i", 0, 0.5, 0.3083]], "relaxed_in": "r²SCAN", "starting_structure": "a calculated one from the Alexandria database"}, "ground_state": {"method": "r²SCAN", "program": "our DFT code", "energy_above_hull_meV_per_atom": 79, "magnetic_order": "none"}, "notes_on_the_results": {"notes": ["Within 1.5 eV of the Fermi level the density of states, per eV and atom and averaged over about 0.1 eV, is highest (0.94) at the upper end of that range. Within 1.5 eV of the Fermi level it is lowest (0.24) at −0.40 eV."]}, "run_times": {"this_property": ["Our DFT code, r²SCAN single point with density of states (7 atoms, 320 k-points, 1,764-point k-mesh for the density of states): 37 s on 4 vCPUs (AMD EPYC)."]}}